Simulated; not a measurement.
{"formula": "RuAl", "space_group": "Pm-3m", "property": "relaxed structure and ground state", "method": {"name": "PBEsol", "program": "VASP 6.6.1", "in_general": "The crystal is relaxed with density functional theory in VASP, a plane-wave PAW code, using PBEsol, a GGA functional, with spin. DFT starts from a learned potential's guess (PET-MAD or PET-OMat) where that lies near the starting structure, and from the starting structure too where the guess goes far. A few collinear magnetic orders are tried wherever a moment survives, and the relaxation keeps the starting symmetry unless such an order lowers it. All this is at 0 K, for perfectly ordered crystals, without zero-point energy, spin–orbit coupling, a Hubbard U or long-range dispersion forces. VASP gives the energies, forces and stresses, and our own optimiser moves the atoms and the cell, with the stress corrected for the finite cutoff."}, "structure": {"cell": {"a": 2.977}, "sites": [["Ru", "1a", 0, 0, 0], ["Al", "1b", 0.5, 0.5, 0.5]], "relaxed_in": "PBEsol", "starting_structure": "a measured one from the Crystallography Open Database", "before_relaxation": {"space_group": "Pm-3m", "cell": {"a": 2.992}, "sites": [["Ru", "1a", 0, 0, 0], ["Al", "1b", 0.5, 0.5, 0.5]]}}, "values": {"volume_Å3_per_atom": 13.19, "density_g_per_cm3": 8.06, "formation_energy_eV_per_atom": -0.629, "band_gap_eV": 0.0, "magnetic_order": "none"}, "measured": ["Measured at an unlisted temperature: a = 2.992 Å (Acta Metallurgica 41, 863, 1993; COD 1527371). The relaxed volume is 1.5% smaller."], "notes_on_the_results": {"notes": ["Relaxed RuAl: space group Pm-3m, 2 atoms in the primitive cell, 13.19 Å³ per atom, 8.06 g/cm³", "Neighbours: Ru has 8 Al at 2.58 Å and 6 Ru at 2.98 Å. Al has 8 Ru at 2.58 Å and 6 Al at 2.98 Å.", "Formation energy: −0.629 eV per atom, from hcp Ru (space group P6_3/mmc) and fcc Al (space group Fm-3m).", "Magnetism: no moments. No lower state came from starting with parallel or opposed spins.", "Band gap (PBEsol): none, so it is a metal. The density of states at the Fermi level, averaged over about 0.1 eV, is 0.79 per eV per atom."]}, "run_times": {"this_calculation": ["VASP, PBEsol single point, 7 runs (light settings): from 7 s (2 atoms, 2,048 k-points) to 22 s (4 atoms, 1,024 k-points, spin-polarised) on 16 vCPUs, summing to 90 s.", "The learned potential PET-OMat, finite-difference Hessian to precondition DFT's relaxation, 2 runs (2 atoms): 9 s each on 4 vCPUs (Intel Xeon).", "VASP, PBEsol relaxation, 2 runs (2 atoms, 3 steps): 15 s (2,048 k-points) and 24 s (4,394 k-points) on 16 vCPUs.", "VASP, PBEsol single point with band energies (2 atoms, 13×13×13 k-mesh, bands at 146 k-points): 9 s on 16 vCPUs (Intel Xeon).", "Together these used 38 vCPU-minutes."]}}